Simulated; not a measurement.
{"formula": "GdCl2F", "space_group": "C2/c", "property": "relaxed structure and formation energy", "method": {"name": "r²SCAN", "program": "dft", "known_error": "On oxides and halides in our tests, it missed measured formation enthalpies by 0.07 eV per atom and volumes by 1% on average. Its competing phases and elements may have used any of our builds. Put on one zero, their energies agreed within 0.13 meV per atom in nine of ten, but about one magnetic run in fifty ended in another state."}, "notes": ["A learned potential took the relaxation's first steps, and DFT finished it. No distortion of lower symmetry was looked for, except any that an order of spins or orbitals brings, so the crystal may be unstable against one.", "The hull is built from a list of measured and predicted phases of these elements, in the same method. Most of those were relaxed by a learned potential and then loosely by DFT, which in a few left the potential's cell as it was.", "The formation energy is relative to ferromagnetic hcp Gd, Cl₂ molecules and F₂ molecules.", "Our list of phases has no other structure of this formula, so none was compared.", "Its gap is called direct or indirect in the zone of the magnetic cell, which is twice as large as the crystal's primitive cell and folds its bands.", "The gap of a halide in r²SCAN is typically 25 to 35% too narrow, by our tests.", "r²SCAN can choose the wrong magnetic order, or give one to a crystal that really has none."], "caution": "Some of these results are doubtful; see the notes after them.", "structure": {"cell": {"a": 8.954, "b": 5.867, "c": 6.897, "beta": 109.81}, "sites": [["Gd", "4e", 0, 0.2333, 0.25], ["Cl", "8f", 0.1898, 0.4728, 0.6062], ["F", "4a", 0, 0, 0]], "relaxed_in": "r²SCAN", "before_relaxation": {"source": "a guess, made by putting other elements into another crystal's structure, and relaxing or resizing it with learned potentials", "space_group": "C2/c", "cell": {"a": 8.955, "b": 5.867, "c": 6.877, "beta": 109.69}, "sites": [["Gd", "4e", 0, 0.2345, 0.25], ["Cl", "8f", 0.1897, 0.472, 0.6075], ["F", "4a", 0, 0, 0]]}}, "values": {"formation_energy_eV_per_atom": -3.207, "energy_above_hull_meV_per_atom": 0, "cohesive_energy_eV_per_atom": 5.08, "band_gap_eV": 3.92, "gap_is_direct": false, "least_direct_gap_eV": 3.94, "density_g_per_cm3": 4.82, "volume_Å3_per_atom": 21.31, "magnetic_order": "antiferromagnetic", "kind_of_order_is_decided_in_this_method": false, "net_moment_μB_per_formula_unit": 0.0, "dimensions_of_bonding": 3, "is_polar": false, "nearest_neighbours_Å": {"Gd–F": 2.2, "Gd–Cl": 2.83}, "neighbours": {"Gd": "2 F at 2.20 Å (103° apart) and 6 Cl (2 at 2.83, 2 at 2.84 and 2 at 2.88 Å)", "Cl": "3 Gd (1 at 2.83, 1 at 2.84 and 1 at 2.88 Å)", "F": "2 Gd at 2.20 Å (180° apart)"}, "lowest_mixture_of_other_formulas": [{"formula": "GdCl3", "space_group": "P6_3/m", "share_of_atoms": 0.667, "formation_energy_eV_per_atom": -2.603, "structure_is_from": "the Materials Project"}, {"formula": "GdF3", "space_group": "Pnma", "share_of_atoms": 0.333, "formation_energy_eV_per_atom": -4.412, "structure_is_by_analogy": true}], "energy_above_that_mixture_meV_per_atom": -1}, "notes_on_the_results": {"notes": ["The lowest orders that were compared lie within 1 meV per magnetic atom of each other, so in this method the crystal would order only below about 10 K, if at all, unless other pairs of spins couple more strongly.", "Through its 6 Cl and 2 F, Gd shares edges with 4 Gd, and corners with 6 Gd.", "The relaxed crystal is itself among the listed phases, one built by analogy with a form of TbCl₂F.", "The magnetic order is undecided, since the lowest states are too close to rank with confidence.", "The gap depends on the order: in r²SCAN and on the same k-points, another state, with a net moment of 7.0 μB per formula unit, has a gap that is 0.06 eV narrower."]}, "run_times": {"relaxation_and_ground_state": ["The learned potential PET-OMat, first guess at the structure, which DFT may not use (8 atoms): 13 s on 4 vCPUs (AMD EPYC).", "r²SCAN single point, 9 runs (spin-polarised): from 11 s (8 atoms, 72 k-points, light settings) to 18 s (16 atoms, 36 k-points, light settings) on 4 vCPUs (Intel Xeon), summing to 2.0 min.", "r²SCAN single point, 10 runs (spin-polarised): from 5 s (16 atoms, 36 k-points, light settings) to 38 s (16 atoms, 120 k-points) on 16 vCPUs, summing to 2.3 min.", "r²SCAN relaxation (8 atoms, 64 k-points, spin-polarised, 6 steps): 13 s on 16 vCPUs (Intel Xeon).", "r²SCAN single point with band energies, 3 runs (16 atoms, 120 k-points, spin-polarised): from 33 s (bands at 60 k-points) to 50 s (bands at 111 k-points) on 16 vCPUs (Intel Xeon), summing to 2.1 min.", "Together these used 83 vCPU-minutes."]}}